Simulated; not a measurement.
{"formula": "La4NS3Cl3", "space_group": "P6_3mc", "property": "infrared spectrum", "method": {"name": "r²SCAN, from the harmonic vibrations at Γ and the Born charges", "program": "dft", "known_error": "In our tests of r²SCAN on 200 measured infrared and Raman lines of 41 crystals, half of the frequencies were within 1.6% and nine in ten within 7%, soft ones worst, but no intensity was compared with a measurement."}, "notes": ["By symmetry, the optical modes are 11E2, seen in Raman spectra alone; 7A1 + 10E1, seen in both Raman and infrared spectra; and 3A2 + 8B1 + 3B2, seen in neither.", "Only a few kinds of bond are examined in naming a mode's motion, so it may also stretch others.", "The lines are at their harmonic, transverse frequencies. Stability away from Γ wasn't calculated. Intensities are areas, averaged over directions and for a mole of the formula as it's written. A relative one has the largest as 100, and is null where symmetry forbids the line. Brackets give the direction of the field that is absorbed. Only the main shares of the kinetic energy are given.", "The remaining notes are on the crystal's structure and ground state.", "The gap in r²SCAN is typically 20 to 30% too narrow, by our tests."], "values": {"infrared_active_lines": 17, "strongest_line_cm-1": 180, "its_intensity_km_per_mol": 2245, "total_intensity_km_per_mol": 7044, "highest_polar_longitudinal_frequency_cm-1": 505, "lines": [{"frequency_cm-1": 45, "symmetry": "E2", "relative_intensity": null, "raman_active": true, "kinetic_energy": "La 85%"}, {"frequency_cm-1": 59, "symmetry": "A2", "relative_intensity": null, "raman_active": false, "kinetic_energy": "La 93%", "motion": "turns La₄N groups"}, {"frequency_cm-1": 71, "symmetry": "B1", "relative_intensity": null, "raman_active": false, "kinetic_energy": "La 91%", "motion": "shifts La₄N groups"}, {"frequency_cm-1": 71, "symmetry": "B2", "relative_intensity": null, "raman_active": false, "kinetic_energy": "La 95%", "motion": "turns La₄N groups"}, {"frequency_cm-1": 73, "symmetry": "E1 (⊥ c)", "relative_intensity": 2, "raman_active": true, "kinetic_energy": "La 49%, Cl 45%", "motion": "stretches La–Cl"}, {"frequency_cm-1": 82, "symmetry": "E2", "relative_intensity": null, "raman_active": true, "kinetic_energy": "La 84%", "motion": "shifts La₄N groups"}, {"frequency_cm-1": 84, "symmetry": "E1 (⊥ c)", "relative_intensity": 3, "raman_active": true, "kinetic_energy": "La 52%, Cl 47%"}, {"frequency_cm-1": 86, "symmetry": "E2", "relative_intensity": null, "raman_active": true, "kinetic_energy": "Cl 74%, La 25%"}, {"frequency_cm-1": 88, "symmetry": "E2", "relative_intensity": null, "raman_active": true, "kinetic_energy": "La 63%, Cl 35%"}, {"frequency_cm-1": 97, "symmetry": "E1 (⊥ c)", "relative_intensity": 0, "raman_active": true, "kinetic_energy": "La 87%", "motion": "bends La₄N groups"}, {"frequency_cm-1": 105, "symmetry": "B1", "relative_intensity": null, "raman_active": false, "kinetic_energy": "Cl 95%", "motion": "stretches La–Cl"}, {"frequency_cm-1": 110, "symmetry": "A1 (∥ c)", "relative_intensity": 8, "raman_active": true, "kinetic_energy": "Cl 90%", "motion": "stretches La–Cl"}, {"frequency_cm-1": 127, "symmetry": "E2", "relative_intensity": null, "raman_active": true, "kinetic_energy": "La 67%, S 20%", "motion": "bends La₄N groups"}, {"frequency_cm-1": 131, "symmetry": "E1 (⊥ c)", "relative_intensity": 6, "raman_active": true, "kinetic_energy": "La 92%", "motion": "bends La₄N groups"}, {"frequency_cm-1": 138, "symmetry": "A1 (∥ c)", "relative_intensity": 3, "raman_active": true, "kinetic_energy": "La 83%, Cl 16%", "motion": "bends La₄N groups"}, {"frequency_cm-1": 141, "symmetry": "B2", "relative_intensity": null, "raman_active": false, "kinetic_energy": "S 67%, Cl 32%", "motion": "stretches La–S and La–Cl"}, {"frequency_cm-1": 155, "symmetry": "E2", "relative_intensity": null, "raman_active": true, "kinetic_energy": "Cl 53%, La 26%, S 21%", "motion": "stretches La–Cl"}, {"frequency_cm-1": 157, "symmetry": "B1", "relative_intensity": null, "raman_active": false, "kinetic_energy": "La 50%, Cl 44%"}, {"frequency_cm-1": 158, "symmetry": "E1 (⊥ c)", "relative_intensity": 0, "raman_active": true, "kinetic_energy": "Cl 80%, La 17%", "motion": "stretches La–Cl"}, {"frequency_cm-1": 164, "symmetry": "A2", "relative_intensity": null, "raman_active": false, "kinetic_energy": "S 70%, Cl 30%", "motion": "stretches La–S"}, {"frequency_cm-1": 167, "symmetry": "A1 (∥ c)", "relative_intensity": 16, "raman_active": true, "kinetic_energy": "Cl 64%, La 31%", "motion": "stretches La–Cl"}, {"frequency_cm-1": 171, "symmetry": "B1", "relative_intensity": null, "raman_active": false, "kinetic_energy": "La 51%, Cl 45%", "motion": "stretches La–Cl"}, {"frequency_cm-1": 180, "symmetry": "A1 (∥ c)", "relative_intensity": 47, "raman_active": true, "kinetic_energy": "S 82%", "motion": "stretches La–S"}, {"frequency_cm-1": 180, "symmetry": "E1 (⊥ c)", "relative_intensity": 100, "raman_active": true, "kinetic_energy": "S 50%, Cl 28%, La 22%", "motion": "stretches La–S and La–Cl"}, {"frequency_cm-1": 181, "symmetry": "E2", "relative_intensity": null, "raman_active": true, "kinetic_energy": "S 77%", "motion": "stretches La–S"}, {"frequency_cm-1": 188, "symmetry": "B1", "relative_intensity": null, "raman_active": false, "kinetic_energy": "La 86%", "motion": "stretches La–N symmetrically"}, {"frequency_cm-1": 197, "symmetry": "E2", "relative_intensity": null, "raman_active": true, "kinetic_energy": "S 50%, Cl 39%", "motion": "stretches La–S and La–Cl"}, {"frequency_cm-1": 202, "symmetry": "E1 (⊥ c)", "relative_intensity": 4, "raman_active": true, "kinetic_energy": "S 61%, Cl 35%", "motion": "stretches La–S"}, {"frequency_cm-1": 210, "symmetry": "A1 (∥ c)", "relative_intensity": 2, "raman_active": true, "kinetic_energy": "La 89%", "motion": "stretches La–N symmetrically"}, {"frequency_cm-1": 211, "symmetry": "E2", "relative_intensity": null, "raman_active": true, "kinetic_energy": "S 56%, Cl 41%", "motion": "stretches La–S and La–Cl"}, {"frequency_cm-1": 220, "symmetry": "A2", "relative_intensity": null, "raman_active": false, "kinetic_energy": "Cl 65%, S 28%", "motion": "stretches La–Cl"}, {"frequency_cm-1": 223, "symmetry": "E1 (⊥ c)", "relative_intensity": 0, "raman_active": true, "kinetic_energy": "S 81%, Cl 15%", "motion": "stretches La–S"}, {"frequency_cm-1": 227, "symmetry": "E2", "relative_intensity": null, "raman_active": true, "kinetic_energy": "S 49%, Cl 29%, La 19%", "motion": "stretches La–S and La–Cl"}, {"frequency_cm-1": 228, "symmetry": "A1 (∥ c)", "relative_intensity": 1, "raman_active": true, "kinetic_energy": "S 93%", "motion": "stretches La–S"}, {"frequency_cm-1": 228, "symmetry": "B2", "relative_intensity": null, "raman_active": false, "kinetic_energy": "Cl 64%, S 32%", "motion": "stretches La–Cl"}, {"frequency_cm-1": 252, "symmetry": "E1 (⊥ c)", "relative_intensity": 1, "raman_active": true, "kinetic_energy": "S 75%, Cl 22%", "motion": "stretches La–S"}, {"frequency_cm-1": 252, "symmetry": "B1", "relative_intensity": null, "raman_active": false, "kinetic_energy": "S 80%", "motion": "stretches La–S"}, {"frequency_cm-1": 266, "symmetry": "B1", "relative_intensity": null, "raman_active": false, "kinetic_energy": "S 82%", "motion": "stretches La–S"}, {"frequency_cm-1": 405, "symmetry": "A1 (∥ c)", "relative_intensity": 43, "raman_active": true, "kinetic_energy": "N 95%", "motion": "stretches La–N antisymmetrically"}, {"frequency_cm-1": 409, "symmetry": "B1", "relative_intensity": null, "raman_active": false, "kinetic_energy": "N 87%", "motion": "stretches La–N antisymmetrically"}, {"frequency_cm-1": 464, "symmetry": "E1 (⊥ c)", "relative_intensity": 75, "raman_active": true, "kinetic_energy": "N 91%", "motion": "stretches La–N antisymmetrically"}, {"frequency_cm-1": 472, "symmetry": "E2", "relative_intensity": null, "raman_active": true, "kinetic_energy": "N 93%", "motion": "stretches La–N antisymmetrically"}]}, "structure": {"cell": {"a": 9.456, "c": 7.032}, "sites": [["La", "2b", "1/3", "2/3", 0], ["La", "6c", 0.2011, 0.7989, 0.4583], ["N", "2b", "1/3", "2/3", 0.3443], ["S", "6c", 0.4685, 0.5315, 0.7392], ["Cl", "6c", 0.1312, 0.8688, 0.0673]], "relaxed_in": "r²SCAN", "starting_structure": "a calculated one from the Materials Project"}, "ground_state": {"method": "r²SCAN", "program": "dft", "energy_above_hull_meV_per_atom": 0, "magnetic_order": "none"}, "notes_on_the_results": {"notes": ["The Born charges, as means over directions and each element's atoms, are 4.02 for La, −3.89 for N, −2.53 for S and −1.54 for Cl. A line's dipole needn't follow from the mean Born charges, since their principal values run from 3.45 to 5.48 for La, from −3.11 to −1.82 for S and from −2.18 to −0.97 for Cl."]}, "run_times": {"this_property": ["r²SCAN DFPT Γ-point phonons, permittivity and Born charges with their ground state (22 atoms, 36 k-points, further k-points of its own for the field's response): 93 s on 16 vCPUs (AMD EPYC)."]}}